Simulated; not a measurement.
{"formula": "C2H3CuN4", "space_group": "P2_1/c", "property": "large polarons", "method": {"name": "r²SCAN+rVV10, by Fröhlich's model and Feynman's solution of it, from the band masses, the Born charges and the vibrations at Γ, with the response to a field in r²SCAN", "program": "dft", "known_error": "In our tests on six simple semiconductors and halides, the electrons' coupling lay within 20% of the value that follows from measurements in five (listed by Devreese, arXiv:cond-mat/0004497) and was half of it in CuCl (whose measured phonon we took from memory), and holes, edges of d or f bands and compounds of Pb, Bi or Po weren't tested."}, "notes": ["Masses are in electron masses, at the polar phonons' energy from each band edge, and α is the Fröhlich coupling. The model leaves out short-range forces, which can trap a carrier whatever its α.", "Here k is in the reciprocal vectors of the cell that is given.", "The remaining notes are on the crystal's structure and ground state.", "The gap in r²SCAN+rVV10 is typically 20 to 30% too narrow, by our tests."], "values": {"electron_frohlich_coupling": 1.22, "electron_polaron_binding_meV": 68, "electron_polaron_mass_m_e": 2.1, "hole_frohlich_coupling": null, "hole_polaron_binding_meV": null, "hole_polaron_mass_m_e": null, "mean_longitudinal_polar_phonon_meV": 55}, "structure": {"cell": {"a": 3.427, "b": 10.279, "c": 10.35, "beta": 97.38}, "sites": [["Cu", "4e", 0.1331, 0.1153, 0.3918], ["C", "4e", 0.0484, 0.1209, 0.7762], ["C", "4e", 0.2535, 0.2462, 0.1451], ["N", "4e", 0.0335, 0.0582, 0.6642], ["N", "4e", 0.1651, 0.1457, 0.5772], ["N", "4e", 0.1814, 0.2445, 0.7701], ["N", "4e", 0.3865, 0.134, 0.0929], ["H", "4e", 0.0371, 0.5771, 0.6368], ["H", "4e", 0.472, 0.6529, 0.4853], ["H", "4e", 0.4399, 0.5819, 0.3387]], "relaxed_in": "r²SCAN+rVV10", "starting_structure": "a measured one from the Crystallography Open Database"}, "ground_state": {"method": "r²SCAN+rVV10", "program": "dft", "energy_above_hull_meV_per_atom": 147, "magnetic_order": "none"}, "notes_on_the_results": {"notes": ["ε∞ is 3.59 and ε₀ is 4.43, and 1/ε∞ − 1/ε₀, as a mean over directions, is 0.0512. The longitudinal polar modes that screen most lie between 19 and 153 meV. One mean stands for them only roughly.", "Electrons, at a point near k = (0.49, 0, −0.61): the conductivity mass is 1.5, and α uses ⟨√m⟩² = 2.0, over 2 bands. Summed over the polar modes, α is 1.22, and with a mean phonon of 55 meV the length √(ħ/2mω) is 5.9 Å. That is only a few atomic spacings, so the model's values are rough. The polaron is bound by 68.4 meV, and its mass is 2.1. With the band's anisotropy, the coupling adds to the polaron's mass, to first order, as α = 1.61 would in a round band. By direction and band, the masses run from about 0.84 to 14 or more, so one mass stands for them only roughly.", "Holes, at the zone-boundary point k = (0.5, 0, 0): the conductivity mass is 3.3, and α uses ⟨√m⟩² = 4.0. Summed over the polar modes, α is 1.72, and with a mean phonon of 54 meV the length √(ħ/2mω) is 4.2 Å. The polaron is bound by 95.2 meV, and its mass is 5.2. With the band's anisotropy, the coupling adds to the polaron's mass, to first order, as α = 2.32 would in a round band. By direction and band, the masses run from about 2.0 to 52 or more, so one mass stands for them only roughly. So heavy a carrier, with so short a length, may really be a small polaron, which this model doesn't describe. The conductivity mass and the polaron's mass are unsure, since they depend on how the band is interpolated and averaged between the calculated directions. The band is no ellipsoid, and by a rough estimate its warping could change the polaron's mass by a tenth to a fifth. None of these numbers for the holes counts as a value, since in r²SCAN+rVV10 another valley at Γ, or a flat stretch of the band, lies within 0.05 eV of their edge, and the model leaves that out.", "Each band within 0.12 eV of an edge is calculated out to 0.4 Å⁻¹ from it, and interpolated smoothly between the calculated directions. The conductivity mass is from the carriers' mean squared speed in those bands, by Boltzmann's weights. Their kT is set to two fifths of the phonons' energy, so that a parabolic band's current would be carried at that energy.", "For the coupling and the range of masses, a band is taken as a parabola in each direction, which understates α and the polaron's mass where it flattens further out. Where it doesn't reach the phonons' energy, the parabola is fitted where it comes nearest to that, and is rough. In the coupling, a split-off band counts by its Boltzmann factor at 300 K, or is left out if it's over 0.04 eV away and flat in some direction. A polaron's mass is the conductivity mass times the factor that Feynman's whole solution gives for the ellipsoid that best fits its band.", "The remaining notes are on the crystal's structure and ground state.", "Its volume ends 7% smaller than in the measured structure from which it began. The calculation leaves out thermal and zero-point expansion."]}, "run_times": {"this_property": ["r²SCAN+rVV10 finite-difference Γ-point phonons with their ground state (40 atoms, 48 k-points): 6.2 min on 16 vCPUs (AMD EPYC).", "r²SCAN DFPT permittivity and Born charges with their ground state (40 atoms, 48 k-points, further k-points of its own for the field's response): 17 s on 16 vCPUs (AMD EPYC).", "r²SCAN+rVV10 single point with band energies, 6 runs (40 atoms, 28 k-points): from 4 s (bands at 5 k-points) to 18 s (bands at 105 k-points) on 16 vCPUs (AMD EPYC), summing to 53 s.", "r²SCAN+rVV10 single point with band energies (40 atoms, 28 k-points, bands at 197 k-points): 31 s on 16 vCPUs (Intel Xeon).", "Together these used 2.1 vCPU-hours."]}}